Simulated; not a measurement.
{"formula": "LaAgInGa2", "space_group": "I-4m2", "property": "electric field gradients and quadrupole couplings", "method": {"name": "r²SCAN", "program": "dft", "known_error": "In our tests on 74 crystals, 83 quadrupole couplings of various elements lay typically 10% from the measured ones, and within 25% four times in five, though small ones can be far off."}, "notes": ["The gradients are for atoms at rest. Vzz is the tensor's principal value of largest size. A coupling is the size of eQVzz/h, for the isotope's tabulated quadrupole moment Q (Stone, IAEA, INDC(NDS)-0833, 2021).", "Spin–orbit coupling is left out, which can move the gradients at and beside In. In our tests it moved some heavy elements' by next to nothing, and Bi's in Bi₂Se₃ by over half."], "caution": "Some of these results are doubtful; see the notes after them.", "structure": {"cell": {"a": 4.402, "c": 11.296}, "sites": [["La", "2a", 0, 0, 0], ["Ag", "2c", 0, 0.5, 0.25], ["In", "2d", 0, 0.5, 0.75], ["Ga", "4e", 0, 0, 0.3915]], "relaxed_in": "r²SCAN", "starting_structure": "a calculated one from the Alexandria database"}, "values": {"sites": {"La": {"Vzz_1e21_V_per_m2": 5.43, "asymmetry": 0.0, "isotope": "139La", "quadrupole_coupling_size_MHz": 27.1, "highest_NQR_line_MHz": 5.8}, "Ag": {"Vzz_1e21_V_per_m2": -5.84, "asymmetry": 0.0}, "In": {"Vzz_1e21_V_per_m2": -8.06, "asymmetry": 0.0, "isotope": "115In", "quadrupole_coupling_size_MHz": 150, "highest_NQR_line_MHz": 25.1}, "Ga": {"Vzz_1e21_V_per_m2": -1.23, "asymmetry": 0.1, "Vzz_axis": "at right angles to c", "isotope": "69Ga", "quadrupole_coupling_size_MHz": 5.07, "highest_NQR_line_MHz": 2.54}}}, "ground_state": {"method": "r²SCAN", "program": "dft", "energy_above_hull_meV_per_atom": 0, "magnetic_order": "none"}, "notes_on_the_results": {"notes": ["Among the atoms of Ga, Vzz lies along 2 different directions.", "By Löwdin's projections, Ga's p orbital along the axis of Vzz holds 0.91 electrons, and the two across it 0.77 each on average. These counts move charge from anions to cations, so they compare only between sites with like neighbours, and to about 0.03 electron. In our tests an imbalance of under 0.2 electron followed the gradient poorly.", "At La, Ag and In, a coarser mesh of k-points may change the gradient by up to a quarter, or by 0.04 × 10²¹ V/m² where it is small."]}, "run_times": {"this_property": ["r²SCAN single point with electric field gradients (5 atoms, 4,000 k-points): 19 s on 16 vCPUs (AMD EPYC).", "r²SCAN single point with electric field gradients (5 atoms, 1,600 k-points): 26 s on 4 vCPUs (AMD EPYC).", "r²SCAN single point (5 atoms, 864 k-points): 28 s on 4 vCPUs (AMD EPYC).", "Together these used 8.7 vCPU-minutes."]}}